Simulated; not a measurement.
{"formula": "La3ScO6", "space_group": "Cmc2_1", "property": "Raman spectrum", "method": {"name": "harmonic modes at Γ, from force constants, Born charges and Raman tensors by perturbation theory in r²SCAN, with Placzek's formula for a powder's areas at 532 nm and 300 K, off resonance", "program": "The DFT code, with our own scripts for the modes, their symmetries and their areas", "known_error": "In our tests on 40 insulators, half of 110 measured Raman lines were met within 1.4%, and nine in ten within 7%; the line of largest area was the one that is measured strongest in 8 of 10 crystals (whose spectra we took from memory), and no efficiency was set against a measured one."}, "notes": ["Strongest means of largest area. Widths aren't calculated, and a narrow line may stand taller.", "Only a few kinds of bond are examined in naming a mode's motion, so it may also stretch others.", "Stability away from Γ wasn't calculated.", "The remaining notes are on the crystal's structure and ground state.", "The gap in r²SCAN is typically 20 to 30% too narrow, by our tests."], "caution": "Some of these results are doubtful; see the notes after them.", "structure": {"cell": {"a": 9.439, "b": 11.848, "c": 5.83}, "sites": [["La", "4a", 0, 0.1046, 0], ["La", "8b", 0.1948, 0.393, 0.0387], ["Sc", "4a", 0, 0.3117, 0.5695], ["O", "4a", 0, 0.284, 0.2276], ["O", "4a", 0, 0.4599, 0.7304], ["O", "8b", 0.1539, 0.239, 0.7431], ["O", "8b", 0.1598, 0.0124, 0.2714]], "relaxed_in": "r²SCAN", "starting_structure": "a calculated one from the Alexandria database"}, "values": {"lines_allowed_by_symmetry": 57, "strongest_line_cm-1": 348, "strongest_line_percent_of_area": 10, "strongest_line_efficiency_1e-9_per_cm_per_sr": 59, "total_efficiency_1e-9_per_cm_per_sr": 580, "lines": [{"frequency_cm-1": 66, "symmetry": "A2", "area_percent_of_strongest": 8, "kinetic_energy_and_motion": "La 85%"}, {"frequency_cm-1": 93, "symmetry": "B1", "area_percent_of_strongest": 1, "kinetic_energy_and_motion": "La 95%"}, {"frequency_cm-1": 96, "symmetry": "A1", "area_percent_of_strongest": 12, "kinetic_energy_and_motion": "La 36%, Sc 33%, O 31%"}, {"frequency_cm-1": 106, "symmetry": "A2", "area_percent_of_strongest": 3, "kinetic_energy_and_motion": "La 88%"}, {"frequency_cm-1": 107, "symmetry": "B2", "area_percent_of_strongest": 9, "kinetic_energy_and_motion": "La 94%"}, {"frequency_cm-1": 109, "symmetry": "B1", "area_percent_of_strongest": "<1", "kinetic_energy_and_motion": "La 92%"}, {"frequency_cm-1": 112, "symmetry": "A1", "area_percent_of_strongest": 8, "kinetic_energy_and_motion": "La 93%"}, {"frequency_cm-1": 121, "symmetry": "A2", "area_percent_of_strongest": 6, "kinetic_energy_and_motion": "La 80%, O 20%"}, {"frequency_cm-1": 121, "symmetry": "A1", "area_percent_of_strongest": 6, "kinetic_energy_and_motion": "La 97%"}, {"frequency_cm-1": 130, "symmetry": "B2", "area_percent_of_strongest": 1, "kinetic_energy_and_motion": "La 95%"}, {"frequency_cm-1": 139, "symmetry": "A2", "area_percent_of_strongest": 10, "kinetic_energy_and_motion": "La 79%"}, {"frequency_cm-1": 156, "symmetry": "B2", "area_percent_of_strongest": 1, "kinetic_energy_and_motion": "La 59%, Sc 22%, O 19%"}, {"frequency_cm-1": 159, "symmetry": "B1", "area_percent_of_strongest": 15, "kinetic_energy_and_motion": "La 40%, O 38%, Sc 22%; shifts ScO₄ groups"}, {"frequency_cm-1": 160, "symmetry": "A1", "area_percent_of_strongest": 51, "kinetic_energy_and_motion": "O 72%, La 22%; stretches La–O"}, {"frequency_cm-1": 166, "symmetry": "A2", "area_percent_of_strongest": 18, "kinetic_energy_and_motion": "O 39%, La 35%, Sc 26%"}, {"frequency_cm-1": 171, "symmetry": "A1", "area_percent_of_strongest": 31, "kinetic_energy_and_motion": "La 53%, O 31%, Sc 16%"}, {"frequency_cm-1": 174, "symmetry": "B2", "area_percent_of_strongest": 7, "kinetic_energy_and_motion": "La 80%, O 15%"}, {"frequency_cm-1": 188, "symmetry": "B1", "area_percent_of_strongest": 4, "kinetic_energy_and_motion": "O 90%; turns ScO₄ groups"}, {"frequency_cm-1": 191, "symmetry": "B2", "area_percent_of_strongest": 3, "kinetic_energy_and_motion": "La 41%, Sc 32%, O 28%"}, {"frequency_cm-1": 191, "symmetry": "A2", "area_percent_of_strongest": 26, "kinetic_energy_and_motion": "O 78%; turns ScO₄ groups"}, {"frequency_cm-1": 214, "symmetry": "A1", "area_percent_of_strongest": 13, "kinetic_energy_and_motion": "La 64%, O 30%"}, {"frequency_cm-1": 215, "symmetry": "B1", "area_percent_of_strongest": 16, "kinetic_energy_and_motion": "La 71%, O 19%"}, {"frequency_cm-1": 238, "symmetry": "A1", "area_percent_of_strongest": 13, "kinetic_energy_and_motion": "O 42%, La 41%, Sc 18%"}, {"frequency_cm-1": 239, "symmetry": "A2", "area_percent_of_strongest": 20, "kinetic_energy_and_motion": "O 84%; turns ScO₄ groups"}, {"frequency_cm-1": 244, "symmetry": "B2", "area_percent_of_strongest": 1, "kinetic_energy_and_motion": "O 44%, La 39%, Sc 17%"}, {"frequency_cm-1": 255, "symmetry": "A1", "area_percent_of_strongest": 5, "kinetic_energy_and_motion": "O 89%; stretches La–O"}, {"frequency_cm-1": 263, "symmetry": "B1", "area_percent_of_strongest": 6, "kinetic_energy_and_motion": "O 81%; stretches La–O"}, {"frequency_cm-1": 265, "symmetry": "B1", "area_percent_of_strongest": 17, "kinetic_energy_and_motion": "O 94%; stretches La–O"}, {"frequency_cm-1": 275, "symmetry": "B2", "area_percent_of_strongest": 32, "kinetic_energy_and_motion": "O 83%; bends ScO₄ groups"}, {"frequency_cm-1": 280, "symmetry": "A1", "area_percent_of_strongest": 20, "kinetic_energy_and_motion": "O 95%; stretches La–O"}, {"frequency_cm-1": 280, "symmetry": "A2", "area_percent_of_strongest": 9, "kinetic_energy_and_motion": "O 96%; stretches La–O"}, {"frequency_cm-1": 295, "symmetry": "B2", "area_percent_of_strongest": 16, "kinetic_energy_and_motion": "O 95%; turns ScO₄ groups"}, {"frequency_cm-1": 296, "symmetry": "A2", "area_percent_of_strongest": "<1", "kinetic_energy_and_motion": "O 98%; stretches La–O"}, {"frequency_cm-1": 297, "symmetry": "B1", "area_percent_of_strongest": 23, "kinetic_energy_and_motion": "O 93%; stretches La–O"}, {"frequency_cm-1": 298, "symmetry": "A1", "area_percent_of_strongest": 6, "kinetic_energy_and_motion": "O 88%; stretches La–O"}, {"frequency_cm-1": 301, "symmetry": "B1", "area_percent_of_strongest": 7, "kinetic_energy_and_motion": "O 93%; stretches La–O"}, {"frequency_cm-1": 303, "symmetry": "B2", "area_percent_of_strongest": 9, "kinetic_energy_and_motion": "O 83%; bends ScO₄ groups"}, {"frequency_cm-1": 324, "symmetry": "A2", "area_percent_of_strongest": 64, "kinetic_energy_and_motion": "O 91%; bends ScO₄ groups"}, {"frequency_cm-1": 333, "symmetry": "B1", "area_percent_of_strongest": 78, "kinetic_energy_and_motion": "O 98%; stretches La–O"}, {"frequency_cm-1": 339, "symmetry": "A1", "area_percent_of_strongest": 31, "kinetic_energy_and_motion": "O 98%; stretches La–O"}, {"frequency_cm-1": 339, "symmetry": "A2", "area_percent_of_strongest": 11, "kinetic_energy_and_motion": "O 97%; stretches La–O"}, {"frequency_cm-1": 348, "symmetry": "B2", "area_percent_of_strongest": 100, "kinetic_energy_and_motion": "O 99%; stretches La–O"}, {"frequency_cm-1": 371, "symmetry": "A1", "area_percent_of_strongest": 13, "kinetic_energy_and_motion": "O 78%, Sc 21%; bends ScO₄ groups"}, {"frequency_cm-1": 389, "symmetry": "B2", "area_percent_of_strongest": 3, "kinetic_energy_and_motion": "O 88%; bends ScO₄ groups"}, {"frequency_cm-1": 463, "symmetry": "A2", "area_percent_of_strongest": 56, "kinetic_energy_and_motion": "O 95%; stretches La–O"}, {"frequency_cm-1": 465, "symmetry": "B2", "area_percent_of_strongest": 13, "kinetic_energy_and_motion": "O 96%; stretches La–O"}, {"frequency_cm-1": 466, "symmetry": "B1", "area_percent_of_strongest": 4, "kinetic_energy_and_motion": "O 83%; stretches La–O"}, {"frequency_cm-1": 474, "symmetry": "A1", "area_percent_of_strongest": 25, "kinetic_energy_and_motion": "O 85%; stretches La–O"}, {"frequency_cm-1": 494, "symmetry": "B2", "area_percent_of_strongest": 1, "kinetic_energy_and_motion": "O 69%, Sc 31%; stretches Sc–O antisymmetrically"}, {"frequency_cm-1": 508, "symmetry": "A1", "area_percent_of_strongest": 29, "kinetic_energy_and_motion": "O 72%, Sc 27%; stretches Sc–O antisymmetrically"}, {"frequency_cm-1": 521, "symmetry": "B2", "area_percent_of_strongest": 21, "kinetic_energy_and_motion": "O 72%, Sc 28%; stretches Sc–O antisymmetrically"}, {"frequency_cm-1": 531, "symmetry": "B1", "area_percent_of_strongest": 28, "kinetic_energy_and_motion": "O 82%, Sc 17%; stretches Sc–O antisymmetrically"}, {"frequency_cm-1": 548, "symmetry": "B2", "area_percent_of_strongest": 2, "kinetic_energy_and_motion": "O 96%; stretches La–O"}, {"frequency_cm-1": 555, "symmetry": "A1", "area_percent_of_strongest": 8, "kinetic_energy_and_motion": "O 72%, Sc 27%; stretches Sc–O antisymmetrically"}, {"frequency_cm-1": 581, "symmetry": "A2", "area_percent_of_strongest": "<1", "kinetic_energy_and_motion": "O 75%, Sc 24%; stretches Sc–O antisymmetrically"}, {"frequency_cm-1": 604, "symmetry": "A1", "area_percent_of_strongest": 50, "kinetic_energy_and_motion": "O 93%; stretches Sc–O"}, {"frequency_cm-1": 639, "symmetry": "B2", "area_percent_of_strongest": 13, "kinetic_energy_and_motion": "O 91%; stretches Sc–O"}], "optical_modes_by_where_symmetry_allows_them": {"Raman": "13A2", "Raman and infrared": "16A1 + 12B1 + 16B2"}, "mean_electronic_permittivity": 4.11}, "ground_state": {"method": "r²SCAN", "program": "dft", "energy_above_hull_meV_per_atom": 62, "magnetic_order": "none"}, "notes_on_the_results": {"notes": ["The line at 333 cm⁻¹ is 78% as strong as the strongest, so the calculation's error could make them change places.", "In the vibration at 348 cm⁻¹, with the largest move of an atom taken as 0.1 Å, the first-order changes of length include −0.07 to +0.07 Å for La–O (2.36 to 2.77 Å long, and changing most at 2.39).", "For the three strongest lines, the sites with at least 15% of the kinetic energy are: O4 (95%) in the B2 line at 348 cm⁻¹; O4 (59%) and O3 (27%) in the B1 line at 333 cm⁻¹; O3 (71%) and O4 (16%) in the A2 line at 324 cm⁻¹. An element's sites are numbered in the structure's order.", "Polar modes are given at their transverse frequencies, with only the Raman area that is scattered within about 15 cm⁻¹ of those. Their longitudinal and oblique waves scatter at other frequencies, up to 647 cm⁻¹, and are left out of the lines, the total and the shares.", "The remaining notes are on the crystal's structure and ground state.", "Another structure of this formula, one from the Materials Project in space group R-3, lies 18 meV per atom below the crystal."]}, "run_times": {"this_property": ["r²SCAN DFPT Γ-point phonons, permittivity and Born charges with their ground state (20 atoms, 32 k-points, further k-points of its own for the field's response): 51 s on 16 vCPUs (AMD EPYC).", "r²SCAN DFPT Raman tensors and χ⁽²⁾ with their ground state (20 atoms, 12 k-points, 36-point k-mesh for the density and further k-points of its own for the field's response): 65 s on 16 vCPUs (AMD EPYC).", "Together these used 31 vCPU-minutes."]}}